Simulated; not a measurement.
{"formula": "NaBa2OsO6", "space_group": "Fm-3m", "property": "optical response and colour of a metal", "method": {"name": "r²SCAN", "program": "dft", "known_error": "In our tests on 21 metals, its reflectance near 633 nm missed the measured one by 4 percentage points in the median, but by 19 to 28 in copper, TiN and AuAl₂, and in an earlier test by 38 in VN."}, "notes": ["The spectrum is that of independent particles, without local fields or spin–orbit coupling. The free electrons' damping isn't calculated, but taken as 0.1 eV. The transitions between bands are smeared by 0.1 eV, and their lifetimes, which would smooth peaks and dips, are left out.", "A reflectance is a flat surface's at normal incidence, and the colour is that of its mirror reflection in daylight. They and ε are means over polarisations. The film is free-standing and has that mean ε, and the sunlight is AM1.5G. The sphere is far smaller than the wavelength, and a value for a range is a mean over photon energy.", "These are the figures of the magnetic order that is given, and can change much with that order. The plasma energy and colour can be far off if the moments are false.", "The lowest plasmon is taken as the first energy at which ε₁ rises through zero with an ε₂ under 2, or under 5 if that zero is sharp. The strongest peak of energy loss can lie far higher.", "The remaining notes are on the crystal's structure and ground state.", "Without a U, r²SCAN can turn an insulating oxide or halide with moments into a metal.", "The magnetic orders were compared without spin–orbit coupling, which is strong on Os, and can change which is lowest.", "r²SCAN can give a metal moments that are too large, or that the real one lacks, and can choose the wrong order."], "caution": "The crystal's structure or ground state is in some doubt; see the notes after the results.", "structure": {"cell": {"a": 8.278}, "sites": [["Na", "4a", 0, 0, 0], ["Ba", "8c", 0.25, 0.25, 0.25], ["Os", "4b", 0.5, 0.5, 0.5], ["O", "24e", 0.2728, 0, 0]], "relaxed_in": "r²SCAN", "starting_structure": "a measured one from the Crystallography Open Database"}, "values": {"unscreened_plasma_energy_of_free_electrons_eV": 1.1, "lowest_plasmon_eV": 0.81, "interband_onset_eV": null, "width_of_clear_window_above_plasmon_eV": 1.3, "reflectance_percent": {"450 nm": 29, "550 nm": 24, "633 nm": 20, "650 nm": 19}, "permittivity_at_633_nm": {"ε1": 7.0, "ε2": 0.31}, "interband_ε2": {"0.5 eV": 1.7, "0.75 eV": 0.14, "1 eV": 0.0, "1.25 eV": 0.0, "1.5 eV": 0.0, "2 eV": 0.43, "3 eV": 8.0, "5 eV": 0.56}, "colour_CIELAB": {"L*": 56, "a*": -1, "b*": -8, "C*": 8}, "sunlight_absorbed_by_an_opaque_piece_percent": 76, "daylight_through_a_10_nm_film_percent": 73, "absorption_of_a_small_sphere_in_water_um2_per_um3": {"400 to 700 nm": 6.8, "700 to 1350 nm": 0.18}, "mean_interband_ε2_from_800_to_2500_nm": 0.17}, "ground_state": {"method": "r²SCAN", "program": "dft", "energy_above_hull_meV_per_atom": 0, "magnetic_order": "ferromagnetic"}, "notes_on_the_results": {"notes": ["With the transitions between bands, the lowest plasmon lies at 0.81 eV, where the mean ε₁ rises through zero and ε₂, with the free electrons' part, is 0.30.", "Up to 8 eV, the mean ε₂ of the transitions between bands has a local peak of 8.0 at 3.0 eV. It is already over 1 at 0.3 eV, the lowest energy that is looked at, so no onset is given. But it falls under 1 higher up. Counting only energies below 5 eV, it stays there longest from 0.55 eV, and that stretch ends at 2.11 eV. It stays under 1 from the plasmon up to 2.11 eV, which is a clear window of 1.30 eV.", "Between 0.5 and 5 eV, a small sphere of it in water absorbs with its most prominent peak at 0.65 eV, where its cross-section for each volume is 86 μm² per μm³ and ε is −3.6 + 0.81i. The sphere's plasmon needs ε₁ near −3.5 and a small ε₂.", "The remaining notes are on the crystal's structure and ground state.", "The Os ions lie on a symmetry axis and, by a rough count from the net moment, may have their d level partly filled. Uniform strains that split it led to no clearly lower state, but no run started from a Jahn–Teller distortion that alternates from ion to ion. So r²SCAN could have missed a gap that needs such a distortion, or an order of the orbitals or charges."]}, "run_times": {"this_property": ["r²SCAN single point with independent-particle optics (10 atoms, 1,024 k-points, 60 empty bands, spin-polarised): 76 min on 4 vCPUs (Intel Xeon)."]}}